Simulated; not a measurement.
{"formula": "Mn(SO4)2", "space_group": "C2/m", "property": "lattice thermal conductivity", "of": {"temperature_K": 300}, "method": {"name": "the phonons' Boltzmann equation with three-phonon, four-phonon and isotope scattering but none by spins, and wave-like tunnelling between branches, on forces from r²SCAN+U+rVV10", "program": "The DFT code, and phono3py 4.13, with our own scripts for the force constants, the four-phonon rates and the isotopes' scattering", "known_error": "In our test of r²SCAN+rVV10 near 300 K on 14 crystals of layers or chains, and none of molecules, it was typically a factor of 1.4 from the measured value, and mostly too high. None of those was a metal or a magnet, or held hydrogen. Our first tests had four-phonon rates from the quartic constants alone. With this record's method, on r²SCAN's or r²SCAN+rVV10's forces from the DFT code, 68 crystals' conductivities near 300 K lay a median of 12% above their measured values, and missed them by a factor of 1.3 on average. Most of those have no molecular ion."}, "notes": ["The crystal is taken as perfectly ordered, and any mixing of its elements on one kind of site, as in a solid solution, would usually lower the conductivity, and greatly if their masses differ widely.", "The conductivity is a mean over directions, for the perfect lattice as it is at 0 K, whether or not that survives to this temperature.", "The force constants were fitted to the forces in 64 randomly displaced supercells, with Born charges found by perturbation theory with PBEsol+U, on the crystal as relaxed in that, with a U of 3.9 eV on Mn.", "Across weak bonds the value is the least sure: in three layered crystals, other random supercells moved it by 11 to 24%, and the ratio of the best direction to the worst by up to 37%.", "The forces are those of the antiferromagnetic state that was calculated, at 0 K. Heat that the spins carry is left out, and so is their scattering of phonons. That scattering would lower the lattice's part, above all where the spins are disordered. In our test at 300 K, MnF₂, MnO and MnTe, and NiO and Fe₂O₃ with a U, came out at 0.7 to 1.4 times their measured conductivities, but Cr₂O₃ at 3.4 times.", "The strongest bonds set the cubic forces' share, which says little of a loosely held atom.", "The carriers' medians are weighted by the heat that each mode carries, and that of the free path needn't be the product of the other two. These medians follow whichever modes still carry the heat, so more scattering can raise them.", "The carriers' speed along a direction is only its part that way, and the figures that name no direction are of the mean.", "Branches are counted from the lowest at each wavevector.", "The phonons' mesh has 770 wavevectors, and a listed mode's share of the heat is that of all its equivalent wavevectors together. The modes nearest Γ also stand for the longer waves that the mesh misses, so their shares, and those of the lowest frequencies, depend on the mesh. The four-phonon rates are sampled at random, so the lifetime and share of a mode that is scattered mostly that way can be far off.", "Tunnelling between branches is in the conductivity, and is left out of the shares of the heat and of the medians.", "An element's sites are numbered in the order in which the structure lists them.", "The heat capacity and the diffusivity too are the vibrations' alone.", "Wavevectors q are in the reciprocal axes of the conventional cell.", "The remaining notes are on the crystal's structure and ground state.", "In our tests on oxides, the gap in r²SCAN with a U missed measured ones by 0.5 eV on average, and was about as often too wide as too narrow.", "r²SCAN+U+rVV10 can choose the wrong magnetic order, or give one to a crystal that really has none."], "caution": "Some of these results are doubtful; see the notes after them.", "values": {"conductivity_W_per_m_K": 5.5, "conductivity_by_axis_W_per_m_K": {"a": 1.5, "b": 0.75, "c": 14}, "principal_conductivities_W_per_m_K": [0.75, 1.2, 14], "isotopically_pure_conductivity_W_per_m_K": 5.5, "conductivity_in_100_nm_grains_W_per_m_K": 4.5, "conductivity_by_axis_within_one_100_nm_grain_W_per_m_K": {"a": 1.3, "b": 0.66, "c": 12}, "frequency_below_which_heat_is_carried_in_100_nm_grains_cm-1": {"50%": 104, "90%": 340}, "percent_of_heat_by_the_lowest_three_branches_in_100_nm_grains": 46, "lattice_thermal_diffusivity_mm2_per_s": 2.6, "isochoric_heat_capacity_MJ_per_m3_K": 2.1, "heat_carriers": {"median_free_path_nm": 14, "median_speed_km_per_s": 3.7, "median_lifetime_ps": 3.3, "percent_of_heat_capacity_that_carries_half_the_heat": 3.2}, "heat_carriers_along_the_best_direction": {"median_speed_km_per_s": 4.2, "median_lifetime_ps": 3.2, "percent_of_heat_capacity_that_carries_half_the_heat": 2.3}, "heat_carriers_along_the_worst_direction": {"median_speed_km_per_s": 1.1, "median_lifetime_ps": 4.7, "percent_of_heat_capacity_that_carries_half_the_heat": 0.92}, "frequency_below_which_heat_is_carried_cm-1": {"50%": 81, "90%": 332}, "percent_of_heat_by_frequency_cm-1": {"0 to 100": 53, "100 to 150": 22, "150 to 200": 9, "200 to 250": 4, "250 to 300": 1, "300 to 350": 4, "350 to 400": 2, "400 to 450": 1, "450 to 500": 1, "over 500": 5}, "percent_of_heat_by_branch": {"1": 12, "2": 13, "3": 27, "4": 15, "5": 9, "6": 8, "7 to 33": 17}, "modes_that_carry_the_most_heat": [{"branch": 3, "at": "q = (0, 1/7, 1/11)", "equivalent_wavevectors": 4, "frequency_cm-1": 54, "speed_km_per_s": 7.2, "lifetime_ps": 12, "percent_of_heat": 3.1}, {"branch": 3, "at": "q = (0, 0, 1/11)", "equivalent_wavevectors": 2, "frequency_cm-1": 52, "speed_km_per_s": 7.5, "lifetime_ps": 17, "percent_of_heat": 2.8}, {"branch": 3, "at": "q = (1/5, 1/7, −1/11)", "equivalent_wavevectors": 4, "frequency_cm-1": 55, "speed_km_per_s": 6.7, "lifetime_ps": 11, "percent_of_heat": 2.5}, {"branch": 3, "at": "q = (1/5, 0, −1/11)", "equivalent_wavevectors": 2, "frequency_cm-1": 52, "speed_km_per_s": 7.0, "lifetime_ps": 16, "percent_of_heat": 2.4}, {"branch": 3, "at": "q = (1/5, 1/7, 1/11)", "equivalent_wavevectors": 4, "frequency_cm-1": 59, "speed_km_per_s": 6.7, "lifetime_ps": 7.0, "percent_of_heat": 1.4}, {"branch": 3, "at": "q = (0, 2/7, 1/11)", "equivalent_wavevectors": 4, "frequency_cm-1": 59, "speed_km_per_s": 6.4, "lifetime_ps": 7.5, "percent_of_heat": 1.3}, {"branch": 3, "at": "q = (2/5, 1/7, −1/11)", "equivalent_wavevectors": 4, "frequency_cm-1": 62, "speed_km_per_s": 5.7, "lifetime_ps": 7.8, "percent_of_heat": 1.0}, {"branch": 3, "at": "q = (1/5, 2/7, −1/11)", "equivalent_wavevectors": 4, "frequency_cm-1": 61, "speed_km_per_s": 5.8, "lifetime_ps": 7.4, "percent_of_heat": 1.0}], "heat_capacity_weighted_anharmonic_linewidth_percent_of_frequency": 1.5, "cubic_forces_at_classical_thermal_displacements_percent_of_harmonic": 14, "four_phonon_percent_of_heat_carrying_phonons_scattering": 16, "tunnelling_percent_of_conductivity": 2}, "structure": {"cell": {"a": 9.196, "b": 6.656, "c": 4.486, "beta": 98.91}, "sites": [["Mn", "2a", 0, 0, 0], ["S", "4i", 0.1954, 0, 0.6547], ["O", "4i", 0.1641, 0, 0.3171], ["O", "4i", 0.3498, 0, 0.7463], ["O", "8j", 0.1126, 0.1724, 0.777]], "relaxed_in": "r²SCAN+U+rVV10 (U = 1.7 eV on Mn)", "starting_structure": "a calculated one from the Alexandria database"}, "ground_state": {"method": "r²SCAN+U+rVV10", "program": "dft", "energy_above_hull_meV_per_atom": 63, "magnetic_order": "antiferromagnetic"}, "notes_on_the_results": {"notes": ["The isotopes' scattering is by Tamura's formula, with each atom's density of modes from our own sum over 30,303 wavevectors, in place of phono3py's widths.", "The four-phonon rates are our own sum of the golden rule. Beside the quartic constants, their amplitude has the cubic ones in second order, which cancel much of the quartic term where stiff bonds swing.", "Resonances, which the three-phonon rates already count, are subtracted from the four-phonon ones, and a rate that then falls below zero is set to zero.", "The direction of the lowest principal value lies along b.", "The conductivity would be 28% higher without four-phonon scattering, and 11% lower in the relaxation-time approximation.", "Our own correction for the longest sound waves, which phono3py's mesh samples poorly, gives 7% of the conductivity.", "The grains' walls are taken to scatter every phonon. The conductivity in grains includes 0.14 W/(m K) of tunnelling, which was calculated again with the walls' scattering added to the modes' widths. The values by axis within one grain include tunnelling.", "By the fitted force constants, the lowest optical mode at Γ is 83 cm⁻¹, moving the atoms mostly along b, with 74% of its kinetic energy on O (45% on O2 and 21% on O3) and 26% on S; and the lowest mode of the waves that double the cell, at q = (1/2, 1/2, 0), is 23 cm⁻¹, with 51% of its kinetic energy on O (26% on O3 and 13% on O1), 26% on S and 23% on Mn. Under 40 cm⁻¹ the fit can be off by tens of cm⁻¹, and can hide a weak instability. A mode can be low because its atoms are heavy, so these shares needn't show which atom is held most loosely.", "The fitted force constants give no imaginary phonon.", "Its harmonic spectrum, by frozen waves, leaves it unsettled whether any mode is imaginary.", "The remaining notes are on the crystal's structure and ground state.", "The crystal's relaxation moved far from the starting structure."]}, "run_times": {"this_property": ["Drawing of randomly displaced supercells: 3 s on 4 vCPUs (AMD EPYC).", "r²SCAN+U+rVV10 single point, 68 runs (spin-polarised): from 15 s (66 atoms, 2×2×2 k-mesh) to 70 s (110 atoms, 12 k-points) on 16 vCPUs (AMD EPYC), summing to 36 min.", "PBEsol+U single point (22 atoms, 32 k-points, spin-polarised): 12 s on 4 vCPUs (AMD EPYC).", "PBEsol+U relaxation, 3 runs (22 atoms, spin-polarised): from 10 s (30 k-points, 2 steps) to 28 s (32 k-points, 20 steps) on 16 vCPUs (AMD EPYC), summing to 52 s.", "PBEsol+U single point with band energies, 2 runs (22 atoms, 108 k-points, spin-polarised): 12 s (bands at 10 k-points) and 21 s (bands at 74 k-points) on 16 vCPUs (AMD EPYC).", "PBEsol+U DFPT permittivity and Born charges with their ground state (22 atoms, 50 k-points, further k-points of its own for the field's response, spin-polarised): 32 s on 16 vCPUs (AMD EPYC).", "phono3py and our own script, phonon Boltzmann transport with three-phonon scattering and randomly sampled four-phonon processes, after a fit of force constants to given forces (11 atoms, 770 three-phonon q-points): 11 min on 16 vCPUs (AMD EPYC).", "Together these used 13 vCPU-hours."]}}